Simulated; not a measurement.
{"step": "HCO* → CH* + O*", "covered_by": "CHC*, 4 in the cell, or 4.0 a nm²", "face": "Rh(111)", "about": "Part of a network of reactions for the thermal atomic layer deposition of Rh on itself. The slab was cut from the crystal at rev-vdW-DF2's lattice (a = 3.811 Å), and is 6.6 Å thick, with its lowest 50% of atoms held. In rev-vdW-DF2's tests of this slab with Cl, CO and an adatom, a finer k-mesh than the energies' moved an energy of adsorption by up to 0.01 eV (0.6%), a wider cell (where the site was the same) by 0.04 eV (2.1%), and more held layers by 0.06 eV (3.0%), where the percentages are of those energies' mean size. The clean slab has no moment in rev-vdW-DF2, but r²SCAN+rVV10 has a magnetic state that is 3 meV an atom lower, which isn't used.", "method": "Plane-wave PAW DFT in our DFT code. rev-vdW-DF2 made the structures and vibrations, from starts that learned potentials proposed, and r²SCAN+rVV10, optB88-vdW and RPBE are single points on those structures. optB88-vdW is close kin to rev-vdW-DF2, so their agreement shows little. RPBE has no dispersion, so it binds large fragments too weakly, to the slab and to each other. A star marks what is adsorbed. Energies are electronic, with no zero-point energy unless they say so. PET-MAD ran with D3 dispersion. The slab is Rh64, with its lowest 32 atoms held, in a cell of 1.01 nm² by 22.5 Å, with a dipole correction. Its k-mesh is 2×2 shifted for structures and 3×3 shifted for energies, which are extrapolated from a Gaussian smearing of 0.2 eV. Each energy had a search for lower electronic states. rev-vdW-DF2's also tested for a magnet, and the other methods have spin only where it found one. In a bond or a structure the slab's atoms are marked (s) and the layer's (l), and z is from the slab's highest atom under the layer alone. Atoms count as bonded within 1.22 times the sum of their covalent radii plus 0.1 Å, and hollows of different stacking aren't told apart. Wavenumbers are with the slab held still, so by the reduced mass the stretch of a bond to one of its atoms is too low, by up to about half where that atom is much the lighter. The layer is held still too, so the stretch of a heavy atom's bond to one of its light atoms can be several times too low. The layer's copies are spectators, and whatever the equation names is added to them. Every structure has that same count, which stay whole on the slab but are arranged anew, and its energy is taken against the layer alone, as its own search arranged it, which needn't be the lowest way. What is added can squeeze the spectators into the rest of a small cell, which can cost more than on a wide face at this coverage. Only a metal atom that is added, bare or in a complex, may bond to spectators, and not if one of its ligands is their like. Any other bond to one counts as another species, and so as another step. Whether such a layer would form, or last at a process's temperature, isn't tested here. Each reactant and product is at its lowest found, in a cell of its own with the whole layer.", "the_layer_alone_in_rev-vdW-DF2": {"copies_by_their_bonds": {"C to 2 Rh; C to 3 Rh": 2, "C to 3 Rh (×2)": 2}, "it_rebuilds_the_face": "It moves atoms of the slab by up to about 0.9 Å."}, "search": "The learned potential PET-MAD began 18 scans and 40 guesses with the bonds half made, tried tops in 112 further arrangements of the spectators, and refined the lowest. DFT tried 3 of its lowest paths, and a lower one may exist. Moves between sites, of the spectators too, are taken to be faster than the step.", "known_errors": ["Against 15 barriers of small molecules on Ru, Rh, Ir and NiAl, derived from measurements (three are those of functionals that match molecular beams, one of them RPBE), the mean absolute error was 0.41 eV (46% of the mean size) in rev-vdW-DF2, 0.50 (55%) in r²SCAN+rVV10, 0.35 (39%) in optB88-vdW and 0.16 (18%) in RPBE. On average rev-vdW-DF2 put the 7 from the gas 0.56 eV (77%) too low, the 5 splittings on the surface 0.29 eV (31%) too low and the 3 recombinations 0.28 eV (22%) too high. In rev-vdW-DF2, 29 differences between them of over 0.2 eV (0.87 on average) were 58% off, and 86% had the right sign. So rev-vdW-DF2 missed our pass mark (0.2 eV and 25%, with differences under 50% off and 85% right in sign). RPBE met it. Trends between faces are barely tested. No measured case had a halogen, a precursor or a large ligand, or was on Mo or a silicide.", "That check is of clean faces. Among spectators only two values were checked, water's binding among O on Ru and CO's barrier to burning among O on Rh (with 0.44 of a layer, against the measured 0.5), and the mean absolute error was 0.18 eV (20% of the mean size) in rev-vdW-DF2, 0.33 (37%) in r²SCAN+rVV10, 0.18 (21%) in optB88-vdW and 0.27 (30%) in RPBE. These are too few for a pass.", "A lower arrangement may exist. A fragment that is no step's reactant has seldom had such a start.", "Of 161 random states and tops on covered faces, a search twice as long from another seed found one lower by over 0.1 eV for 29 (18%), by 1.12 eV at most, and only a higher one for 25. It found one for 1 of the 2 that had none.", "In 14 random cases with no spin in the narrower cells, VASP's r²SCAN+rVV10 gave the saddles' heights over their two ends within 0.008 eV of this program's on average (1.0% of their mean size), and 0.04 eV at worst."], "outcome": "The top is a saddle that was converged on DFT's forces, with a negative curvature along its mode. DFT relaxations from its two sides gave the structures before and after it. Those could stop at 0.05 eV/Å, so either may be a shelf and no true minimum.", "top_above_the_reactants_eV": {"covered": {"rev-vdW-DF2": 1.64, "r²SCAN+rVV10": 1.66, "optB88-vdW": 1.68, "RPBE": 1.74, "range": "0.10 eV, 6% of their mean size (0.04 eV without RPBE)"}, "clean": {"rev-vdW-DF2": 1.28, "r²SCAN+rVV10": 1.32, "optB88-vdW": 1.32, "RPBE": 1.38}}, "top_above_the_products_eV": {"covered": {"rev-vdW-DF2": 1.85, "r²SCAN+rVV10": 1.92, "optB88-vdW": 1.92, "RPBE": 1.91, "range": "0.07 eV, 4% of their mean size (0.07 eV without RPBE)"}, "clean": {"rev-vdW-DF2": 1.68, "r²SCAN+rVV10": 1.84, "optB88-vdW": 1.69, "RPBE": 1.66}}, "reaction_energy_eV": {"covered": {"rev-vdW-DF2": -0.21, "r²SCAN+rVV10": -0.25, "optB88-vdW": -0.23, "RPBE": -0.16, "range": "0.09 eV, 42% of their mean size (0.04 eV without RPBE)", "signs": "agree"}, "clean": {"rev-vdW-DF2": -0.4, "r²SCAN+rVV10": -0.52, "optB88-vdW": -0.36, "RPBE": -0.28}}, "rise_of_the_top_from_the_clean_face_eV": {"rev-vdW-DF2": 0.46, "r²SCAN+rVV10": 0.49, "optB88-vdW": 0.41, "RPBE": 0.48, "range": "0.08 eV, 17% of their mean size (0.08 eV without RPBE)", "signs": "agree"}, "rates": {"about": "By transition-state theory, at kT/h over the highest in free energy of the top and the two sides, with no tunnelling, diffusion or count of equivalent paths. Where two fragments meet, a constant is per site, and is to be multiplied by both coverages. The adsorbate's atoms vibrate harmonically on a rigid slab, with imaginary modes and those under 50 cm⁻¹ raised to that, which understates the entropy of what is loosely bound. They leave out the layer's own vibrations and the entropy of its arrangements.", "°C": [200, 300, 400], "forward": {"rev-vdW-DF2_zero_point_change_to_the_top_eV": -0.06, "rev-vdW-DF2_prefactor_over_the_top_at_300_°C_per_s": "7.2e+12", "log10_rate_constant_per_s": {"rev-vdW-DF2": [-4.1, -1.1, 1.1], "r²SCAN+rVV10": [-4.3, -1.2, 0.9], "optB88-vdW": [-4.5, -1.4, 0.8], "RPBE": [-5.1, -1.9, 0.3], "range": [1.0, 0.8, 0.8], "range_without_RPBE": [0.4, 0.3, 0.3]}}, "backward": {"rev-vdW-DF2_zero_point_change_to_the_top_eV": -0.03, "rev-vdW-DF2_prefactor_over_the_top_at_300_°C_per_s": "1.4e+13", "log10_rate_constant_per_s": {"rev-vdW-DF2": [-6.3, -2.9, -0.4], "r²SCAN+rVV10": [-7.0, -3.4, -0.9], "optB88-vdW": [-7.0, -3.4, -0.9], "RPBE": [-6.9, -3.3, -0.8], "range": [0.7, 0.5, 0.5], "range_without_RPBE": [0.7, 0.5, 0.5]}}}, "in_rev-vdW-DF2": {"apart": {"HCO*": "C to 2 Rh; O to 1 Rh", "CH*": "C to 3 Rh", "O*": "O to 3 Rh"}, "along_the_path": {"before": {"eV_against_the_top_on_the_structures_mesh": -1.43, "parting_C1–O3_Å": 1.28, "bonded": "C to 2 Rh; O to 1 Rh"}, "top": {"eV_against_the_top_on_the_structures_mesh": 0.0, "parting_C1–O3_Å": 1.71, "bonded": "C to 3 Rh; O to 3 Rh"}, "after": {"eV_against_the_top_on_the_structures_mesh": -0.61, "parting_C1–O3_Å": 2.37, "bonded": "C to 3 Rh; O to 3 Rh"}}, "at_the_top": {"bonds_to_the_slab_Å": {"C1–Rh(s)": [2.03, 2.06, 2.06], "O3–Rh(s)": [2.11, 2.12, 2.12]}, "own_bonds_Å": {"C1–H2": 1.1, "C1–O3": 1.71}, "bader_charge_e": -0.76, "bader_charges_e": {"C1": -0.1, "H2": 0.08, "O3": -0.73}, "work_function_eV": {"the_layer_alone": 4.68, "with_it": 4.6}, "wavenumbers_cm-1": "489i 270 287 352 409 580 814 1043 2999", "to_the_nearest_spectators_Å": ["C1–C(l) 3.01", "C1–C(l) 3.22", "C1–C(l) 3.26"], "structure_Å": "C1 0.00 0.00 0.67; H2 -0.03 0.15 1.76; O3 0.00 -1.70 0.68; Rh(s) -1.47 -0.79 -0.54; Rh(s) 1.51 -0.79 -0.48; Rh(s) 0.01 1.54 -0.64; Rh(s) 0.01 -3.13 -0.88; C(l) 0.49 2.97 0.84; C(l) -3.01 -1.12 0.88; C(l) 3.07 -1.07 0.90"}}, "doubts": ["Some of these results are doubtful; see the notes after them."], "notes_on_the_results": {"doubts": ["HCO*, with the layer, moves an atom of the slab by about 0.94 Å, so it doesn't simply lie on the face as that was cut.", "In rev-vdW-DF2 1 of 3 starts of HCO* on the clean face didn't stay as they were. The lowest of those became CO* + H*, 1.05 eV below the given state, which may be short-lived.", "CH*, with the layer, moves an atom of the slab by about 0.94 Å, so it doesn't simply lie on the face as that was cut.", "O*, with the layer, moves an atom of the slab by about 0.98 Å, so it doesn't simply lie on the face as that was cut.", "The top, with the layer, moves an atom of the slab by about 0.97 Å, so it doesn't simply lie on the face as that was cut.", "The top is taken against the reactant's rearranged layer too."]}, "run_times": ["a search for a fragment's layers with the learned potential PET-MAD (97 atoms): 1,938 s on 16 vCPUs (AMD EPYC).", "anneals by molecular dynamics, and relaxations with a learned potential, and not DFT (76 atoms): 111 s on one shared H100.", "relaxations with a learned potential, and not DFT (76 atoms): 1 s on one shared H100.", "rev-vdW-DF2 relaxation of a slab in our DFT code, 5 runs (76 atoms): 57 to 92 s each on 16 vCPUs (AMD EPYC).", "rev-vdW-DF2 single point on a slab in our DFT code, with a search for lower electronic states, 6 runs (76 to 79 atoms): 22 to 731 s each on 16 vCPUs (AMD EPYC, Intel Xeon).", "a search for a fragment's poses with the learned potential PET-MAD (67 atoms): 134 s on 16 vCPUs (AMD EPYC).", "a search for a step's saddles with the learned potential PET-MAD, 2 runs (67 to 79 atoms): 258 to 653 s each on 16 vCPUs (AMD EPYC).", "a search for a fragment's poses among spectators with the learned potential PET-MAD (79 atoms): 188 s on 16 vCPUs (AMD EPYC).", "rev-vdW-DF2 search for a saddle and its ends in our DFT code, with the learned potential PET-MAD choosing the steps (79 atoms): 1,669 s on 16 vCPUs (Intel Xeon).", "r²SCAN+rVV10 single point on a slab in our DFT code, with a search for lower electronic states, 3 runs (76 to 79 atoms): 105 to 627 s each on 16 vCPUs (AMD EPYC, Intel Xeon).", "optB88-vdW single point on a slab in our DFT code, with a search for lower electronic states, 3 runs (76 to 79 atoms): 75 to 154 s each on 16 vCPUs (Intel Xeon).", "RPBE single point on a slab in our DFT code, with a search for lower electronic states, 3 runs (76 to 79 atoms): 51 to 80 s each on 16 vCPUs (AMD EPYC, Intel Xeon).", "rev-vdW-DF2 force constants of an adsorbate by finite differences in our DFT code (79 atoms): 342 s on 16 vCPUs (Intel Xeon)."]}